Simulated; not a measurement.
{"formula": "MgGa2SnN4", "space_group": "I-42m", "property": "surface energy and band edges", "of": {"face": "(1 0 1)", "terminations": ["Mg, with N at 0.48 Å beneath it as cut", "N, with Ga at 0.55 Å, N at 1.11 Å and Sn at 1.59 Å beneath it as cut"]}, "method": {"name": "r²SCAN on a slab", "program": "dft"}, "notes": ["The cut breaks 8.3 Ga–N (1.97 Å) and 8.3 Mg–N (2.06 Å) bonds per nm², for the two new faces together.", "The slab's two sides differ, so its energy and stress are their means, and any pair of numbers is in the order of the terminations.", "The slab is bare and stoichiometric. A learned potential (PET-OMat) chose its cut.", "The values leave out spin–orbit coupling.", "The remaining notes are on the crystal's structure and ground state.", "The gap in r²SCAN is typically 20 to 30% too narrow, by our tests."], "caution": "Some of these results are doubtful; see the notes after them.", "structure": {"cell": {"a": 4.642, "c": 9.333}, "sites": [["Mg", "2a", 0, 0, 0], ["Ga", "4d", 0, 0.5, 0.25], ["Sn", "2b", 0, 0, 0.5], ["N", "8i", 0.2499, 0.2499, 0.1336]], "relaxed_in": "r²SCAN", "starting_structure": "a calculated one from the Alexandria database", "slab": {"atoms": 40, "thickness_A": 20.8, "surface_cell": {"a": 4.64, "b": 5.71, "gamma": 114.0}}}, "values": {"mean_surface_energy_J_per_m2": null, "ionisation_energy_eV": null, "electron_affinity_eV": null}, "ground_state": {"method": "r²SCAN", "program": "dft", "energy_above_hull_meV_per_atom": 44, "magnetic_order": "none"}, "notes_on_the_results": {"notes": ["As cut, the slab has an electric field inside, from a polar cut or from charge that passes between its sides, and it wasn't relaxed. Another termination of this face needn't have one. Such a field tilts a slab's levels, and makes its energy depend on its thickness. So its figures are unreliable, and none is given as a value."], "on_the_method": {"known_error": "None applies, since it gives no value."}}, "run_times": {"this_property": ["The learned potential PET-OMat, first guess at the structure, which DFT may not use (8 atoms): 10 s on 4 vCPUs (AMD EPYC).", "The learned potential PET-OMat, screening and relaxations of candidate slabs, 4 runs (at most 128 atoms): from 30 s (1 face) to 6.9 min (13 faces) on 16 vCPUs (AMD EPYC), summing to 9.4 min.", "r²SCAN single point, 10 runs (cell with vacuum): from 11 s (48 atoms, 8 k-points) to 3.0 min (96 atoms, 49 k-points) on 16 vCPUs (AMD EPYC), summing to 8.9 min.", "r²SCAN single point, 8 runs: from 7 s (8 atoms, 150 k-points) to 1.9 min (8 atoms, 1,920 k-points) on 4 vCPUs (AMD EPYC), summing to 3.9 min.", "r²SCAN single point, 2 runs: 5 s (8 atoms, 128 k-points) and 40 s (32 atoms, 16 k-points, cell with vacuum) on 4 vCPUs (Intel Xeon).", "r²SCAN single point (16 atoms, 1,225 k-points): 54 s on 16 vCPUs (AMD EPYC).", "r²SCAN relaxation in a fixed cell (32 atoms, 9 k-points, cell with vacuum, 5 steps): 23 s on 4 vCPUs (AMD EPYC 9R45).", "r²SCAN relaxation in a fixed cell, 5 runs (cell with vacuum): from 11 s (24 atoms, 16 k-points, 4 steps) to 89 s (80 atoms, 15 k-points, 6 steps) on 16 vCPUs (AMD EPYC), summing to 2.7 min.", "r²SCAN single point with band energies, 3 runs (cell with vacuum): from 31 s (40 atoms, 25 k-points, bands at 28 k-points) to 1.7 min (80 atoms, 21 k-points, bands at 18 k-points) on 16 vCPUs (AMD EPYC), summing to 2.8 min.", "r²SCAN single point with band energies, 2 runs (8 atoms, bands at 1 k-point): 6 s (75 k-points) and 7 s (5×5×5 k-mesh) on 4 vCPUs (AMD EPYC).", "HSE06 single point, 4 runs: from 8 s (8 atoms, 5×5×5 k-mesh) to 2.1 min (48 atoms, 8 k-points, cell with vacuum) on 16 vCPUs (AMD EPYC), summing to 3.4 min.", "Together these used 7.8 vCPU-hours.", "These runs were for 5 cuts of its faces together."]}}